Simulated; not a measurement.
{"material": "Tl(0001) on MoB₂(10−14) (rhombohedral MoB₂ structure)", "family": "metal films on borides", "design": {"metal": "Tl(0001)", "substrate": "MoB2(10-14)"}, "interface": "Tl(0001) on MoB₂(10−14) (rhombohedral MoB₂ structure)", "metal_structure": "hcp", "model": "A clean film on a clean face, at 0 K. It is strained to a common cell with at least six of its atoms to a layer, and never to a smaller one or a multiple of that, even where the two lattices match, so it usually meets the face at many different sites. The work of adhesion is the work to part them, or twice the metal's surface energy if that is less. The contact angle follows from it by the Young–Dupré equation.", "method": "r²SCAN+rVV10 with PAW at 450 eV, in the DFT code. The learned potential PET-MAD searched for the face's reconstruction and the film's placing, and DFT relaxed the lowest that it found, with the ceramic's lower half held and the film's outer layers rigid. There is no dipole correction. Each material's crystal and surface energy, and an insulator's band edges, were calculated once beforehand, and aren't among this design's timed runs.", "check_against_measurements": {"summary": "The work of adhesion was compared with published wetting, mostly read at second hand (Samsonov 1973, Passerone 2006 and 2007, and others). Nearly all is of liquid drops, whose works were divided by 0.78, the median ratio of the liquids' measured tensions to the calculated surface energies. On 18 pairs, changes were 1.21 J/m² off, against 1.36 for predicting none. All 18 were calculated to wet fully, though 13 were measured at over 90°, perhaps on oxidised faces. Each value is then twice the metal's surface energy, whatever the substrate. With one disputed pair, Cu on TiB₂, the method is no better than predicting no change. The height is unchecked. Those pairs are all on TiB₂, ZrB₂ and HfB₂, so the other borides are unchecked, as are films of Sb, Bi and compounds.", "properties": {"work of adhesion": {"bar": "missed, with an error in a change of 1.21 J/m² where at most 0.45 was allowed, and 55% of signs right where 80% were needed", "least_change_taken_as_resolved": "1.3 J/m²"}}}, "work_of_adhesion_J_per_m2": 0.94, "work_to_part_J_per_m2": 1.57, "work_to_part_before_sides_relax_J_per_m2": 1.72, "work_to_part_by_PET_MAD_J_per_m2": 1.13, "given_back_as_sides_relax_J_per_m2": {"film": 0.09, "ceramic": 0.06}, "contact_angle_degrees": 0, "metal_surface_energy_J_per_m2": 0.47, "ceramic_surface_energy_mean_of_both_faces_J_per_m2": 2.72, "first_layer_above_highest_ceramic_atom_angstrom": 2.38, "first_layer_to_nearest_ceramic_atom": {"Tl–B": {"least_angstrom": 2.51, "mean_angstrom": 2.74, "film_atoms": 9, "film_atoms_near_the_least": 6, "near_means_within_angstrom": 0.35}, "Tl–Mo": {"least_angstrom": 2.96, "mean_angstrom": 3.18, "film_atoms": 9, "film_atoms_near_the_least": 7, "near_means_within_angstrom": 0.35}}, "in_the_top_angstrom_of_a_cell_of_the_bare_face": "4 B and 2 Mo", "area_angstrom2": 93.5, "film_principal_strains": [-0.004, -0.0102], "angle_as_laid_between_film_shortest_in_plane_bond_and_face_shortest_repeat_degrees": 29.8, "k_mesh": [4, 2, 1], "crystals": ["MoB₂ is indexed in R-3m, with a = 3.010 Å, c = 20.848 Å, as DFT relaxed it. It started from the Materials Project's entry mp-2331, which PET-MAD relaxed first."], "structure_relaxed_by_PET_MAD": {"cell_angstrom": [[2.174, -5.613, 0.0], [15.578, 2.806, 0.0], [0.0, 0.0, 29.942]], "elements": ["B", "B", "B", "B", "Mo", "Mo", "Mo", "Mo", "B", "B", "B", "B", "B", "B", "B", "B", "Mo", "Mo", "Mo", "Mo", "B", "B", "B", "B", "B", "B", "B", "B", "Mo", "Mo", "Mo", "Mo", "B", "B", "B", "B", "B", "B", "B", "B", "Mo", "Mo", "Mo", "Mo", "B", "B", "B", "B", "B", "B", "B", "B", "Mo", "Mo", "Mo", "Mo", "B", "B", "B", "B", "B", "B", "B", "B", "Mo", "Mo", "Mo", "Mo", "B", "B", "B", "B", "B", "B", "B", "B", "Mo", "Mo", "Mo", "Mo", "B", "B", "B", "B", "B", "B", "B", "B", "Mo", "Mo", "Mo", "Mo", "B", "B", "B", "B", "Tl", "Tl", "Tl", "Tl", "Tl", "Tl", "Tl", "Tl", "Tl", "Tl", "Tl", "Tl", "Tl", "Tl", "Tl", "Tl", "Tl", "Tl", "Tl", "Tl", "Tl", "Tl", "Tl", "Tl", "Tl", "Tl", "Tl", "Tl", "Tl", "Tl", "Tl", "Tl", "Tl", "Tl", "Tl", "Tl"], "positions_angstrom": [[7.675, -3.481, 5.642], [6.588, -0.674, 5.642], [14.92, -0.674, 5.642], [13.833, 2.132, 5.642], [8.704, -1.469, 5.605], [7.617, 1.337, 5.605], [15.949, 1.337, 5.605], [17.036, -1.469, 5.605], [3.608, -5.057, 5.5], [2.52, -2.251, 5.5], [10.853, -2.251, 5.5], [9.766, 0.556, 5.5], [3.552, -3.465, 6.03], [2.465, -0.658, 6.03], [10.798, -0.658, 6.03], [11.885, -3.465, 6.03], [5.649, -4.266, 6.47], [4.562, -1.46, 6.47], [12.895, -1.46, 6.47], [11.808, 1.346, 6.47], [6.751, -2.225, 6.341], [5.664, 0.582, 6.341], [13.996, 0.582, 6.341], [15.084, -2.225, 6.341], [8.069, -1.716, 7.714], [6.982, 1.091, 7.714], [15.314, 1.091, 7.714], [16.401, -1.716, 7.714], [3.038, -5.278, 7.805], [1.95, -2.472, 7.805], [10.283, -2.472, 7.805], [9.196, 0.335, 7.805], [4.148, -3.234, 7.842], [3.061, -0.428, 7.842], [11.394, -0.428, 7.842], [12.481, -3.234, 7.842], [5.052, -4.498, 8.647], [3.965, -1.692, 8.647], [12.297, -1.692, 8.647], [11.21, 1.115, 8.647], [6.205, -2.438, 8.709], [5.118, 0.369, 8.709], [13.45, 0.369, 8.709], [14.537, -2.438, 8.709], [8.435, -3.188, 8.776], [7.348, -0.382, 8.776], [15.68, -0.382, 8.776], [14.593, 2.425, 8.776], [2.462, -5.502, 10.061], [1.375, -2.695, 10.062], [9.709, -2.696, 10.06], [8.622, 0.111, 10.061], [3.6, -3.446, 10.132], [2.513, -0.638, 10.133], [10.846, -0.64, 10.131], [11.933, -3.446, 10.132], [5.84, -4.192, 10.2], [4.752, -1.387, 10.2], [13.088, -1.387, 10.195], [11.997, 1.419, 10.204], [5.634, -2.658, 11.005], [4.548, 0.148, 11.004], [12.879, 0.146, 11.004], [13.967, -2.66, 11.004], [7.861, -3.412, 11.059], [6.772, -0.606, 11.058], [15.105, -0.606, 11.059], [14.017, 2.201, 11.06], [1.726, -4.172, 11.112], [0.642, -1.365, 11.114], [8.976, -1.366, 11.111], [10.061, -4.171, 11.113], [3.02, -3.671, 12.457], [1.939, -0.862, 12.463], [10.272, -0.86, 12.468], [11.358, -3.675, 12.464], [5.214, -4.434, 12.406], [4.123, -1.629, 12.41], [12.456, -1.634, 12.401], [11.366, 1.174, 12.411], [6.272, -2.412, 12.718], [5.188, 0.394, 12.716], [13.513, 0.388, 12.72], [14.603, -2.412, 12.719], [7.259, -3.639, 13.331], [6.156, -0.845, 13.343], [14.492, -0.843, 13.342], [13.398, 1.963, 13.328], [8.332, -1.611, 13.269], [7.246, 1.182, 13.268], [15.568, 1.195, 13.268], [16.666, -1.623, 13.274], [3.256, -5.197, 13.25], [2.148, -2.389, 13.24], [10.504, -2.388, 13.253], [9.419, 0.421, 13.261], [6.168, -4.949, 15.491], [5.825, -8.343, 15.43], [2.908, -5.872, 15.963], [9.342, -3.219, 15.955], [8.892, -6.744, 16.012], [12.566, -2.051, 15.448], [12.043, -5.416, 15.767], [17.936, -6.343, 15.979], [15.234, -4.162, 15.85], [7.038, -6.944, 18.829], [4.386, -4.731, 18.772], [3.894, -8.191, 18.81], [10.317, -5.696, 18.899], [7.58, -3.547, 18.818], [13.491, -4.443, 18.903], [13.013, -7.861, 18.713], [16.735, -3.209, 18.907], [16.176, -6.638, 18.746], [6.244, -5.204, 21.684], [5.721, -8.634, 21.684], [3.024, -6.451, 21.684], [9.464, -3.957, 21.684], [8.941, -7.387, 21.684], [12.684, -2.71, 21.684], [12.161, -6.14, 21.684], [18.079, -7.075, 21.684], [15.382, -4.892, 21.684], [6.969, -7.075, 24.442], [4.272, -4.892, 24.442], [3.749, -8.322, 24.442], [10.189, -5.828, 24.442], [7.492, -3.645, 24.442], [13.409, -4.58, 24.442], [12.886, -8.011, 24.442], [16.629, -3.333, 24.442], [16.106, -6.763, 24.442]]}, "structure_relaxed_by_DFT": {"cell_angstrom": [[2.174, -5.613, 0.0], [15.578, 2.806, 0.0], [0.0, 0.0, 29.942]], "elements": ["B", "B", "B", "B", "Mo", "Mo", "Mo", "Mo", "B", "B", "B", "B", "B", "B", "B", "B", "Mo", "Mo", "Mo", "Mo", "B", "B", "B", "B", "B", "B", "B", "B", "Mo", "Mo", "Mo", "Mo", "B", "B", "B", "B", "B", "B", "B", "B", "Mo", "Mo", "Mo", "Mo", "B", "B", "B", "B", "B", "B", "B", "B", "Mo", "Mo", "Mo", "Mo", "B", "B", "B", "B", "B", "B", "B", "B", "Mo", "Mo", "Mo", "Mo", "B", "B", "B", "B", "B", "B", "B", "B", "Mo", "Mo", "Mo", "Mo", "B", "B", "B", "B", "B", "B", "B", "B", "Mo", "Mo", "Mo", "Mo", "B", "B", "B", "B", "Tl", "Tl", "Tl", "Tl", "Tl", "Tl", "Tl", "Tl", "Tl", "Tl", "Tl", "Tl", "Tl", "Tl", "Tl", "Tl", "Tl", "Tl", "Tl", "Tl", "Tl", "Tl", "Tl", "Tl", "Tl", "Tl", "Tl", "Tl", "Tl", "Tl", "Tl", "Tl", "Tl", "Tl", "Tl", "Tl"], "positions_angstrom": [[7.675, -3.481, 5.642], [6.588, -0.674, 5.642], [14.92, -0.674, 5.642], [13.833, 2.132, 5.642], [8.704, -1.469, 5.605], [7.617, 1.337, 5.605], [15.949, 1.337, 5.605], [17.036, -1.469, 5.605], [3.608, -5.057, 5.5], [2.52, -2.251, 5.5], [10.853, -2.251, 5.5], [9.766, 0.556, 5.5], [3.552, -3.465, 6.03], [2.465, -0.658, 6.03], [10.798, -0.658, 6.03], [11.885, -3.465, 6.03], [5.649, -4.266, 6.47], [4.562, -1.46, 6.47], [12.895, -1.46, 6.47], [11.808, 1.346, 6.47], [6.751, -2.225, 6.341], [5.664, 0.582, 6.341], [13.996, 0.582, 6.341], [15.084, -2.225, 6.341], [8.069, -1.716, 7.714], [6.982, 1.091, 7.714], [15.314, 1.091, 7.714], [16.401, -1.716, 7.714], [3.038, -5.278, 7.805], [1.95, -2.472, 7.805], [10.283, -2.472, 7.805], [9.196, 0.335, 7.805], [4.148, -3.234, 7.842], [3.061, -0.428, 7.842], [11.394, -0.428, 7.842], [12.481, -3.234, 7.842], [5.052, -4.498, 8.647], [3.965, -1.692, 8.647], [12.297, -1.692, 8.647], [11.21, 1.115, 8.647], [6.205, -2.438, 8.709], [5.118, 0.369, 8.709], [13.45, 0.369, 8.709], [14.537, -2.438, 8.709], [8.435, -3.188, 8.776], [7.348, -0.382, 8.776], [15.68, -0.382, 8.776], [14.593, 2.425, 8.776], [2.441, -5.511, 10.043], [1.354, -2.7, 10.043], [9.686, -2.703, 10.042], [8.6, 0.103, 10.044], [3.592, -3.449, 10.122], [2.508, -0.643, 10.124], [10.838, -0.644, 10.122], [11.925, -3.45, 10.12], [5.818, -4.202, 10.195], [4.732, -1.396, 10.192], [13.068, -1.394, 10.188], [11.976, 1.41, 10.194], [5.633, -2.66, 10.992], [4.546, 0.146, 10.987], [12.878, 0.146, 10.988], [13.967, -2.66, 10.986], [7.844, -3.419, 11.032], [6.756, -0.612, 11.034], [15.091, -0.612, 11.033], [14.001, 2.194, 11.034], [1.723, -4.174, 11.101], [0.638, -1.367, 11.11], [8.97, -1.368, 11.108], [10.059, -4.173, 11.106], [3.012, -3.679, 12.416], [1.931, -0.864, 12.444], [10.269, -0.869, 12.436], [11.351, -3.673, 12.431], [5.225, -4.43, 12.4], [4.127, -1.63, 12.398], [12.465, -1.63, 12.39], [11.379, 1.178, 12.391], [6.284, -2.407, 12.7], [5.208, 0.402, 12.678], [13.523, 0.394, 12.7], [14.617, -2.406, 12.687], [7.274, -3.637, 13.317], [6.175, -0.835, 13.322], [14.508, -0.835, 13.318], [13.41, 1.968, 13.323], [8.349, -1.606, 13.263], [7.261, 1.195, 13.261], [15.581, 1.206, 13.258], [16.68, -1.615, 13.264], [3.25, -5.195, 13.237], [2.153, -2.394, 13.215], [10.503, -2.39, 13.239], [9.416, 0.417, 13.223], [6.162, -4.856, 15.489], [5.785, -8.291, 15.351], [2.83, -5.757, 15.864], [9.305, -3.128, 15.917], [8.878, -6.687, 15.927], [12.495, -1.961, 15.382], [11.976, -5.333, 15.698], [17.902, -6.255, 15.916], [15.188, -4.089, 15.812], [7.034, -7.18, 18.644], [4.376, -4.942, 18.653], [3.87, -8.312, 18.699], [10.262, -5.774, 18.792], [7.533, -3.685, 18.679], [13.47, -4.588, 18.748], [13.003, -7.952, 18.62], [16.683, -3.292, 18.788], [16.132, -6.767, 18.578], [6.274, -5.159, 21.498], [5.751, -8.589, 21.498], [3.054, -6.406, 21.498], [9.494, -3.911, 21.498], [8.971, -7.341, 21.498], [12.714, -2.664, 21.498], [12.191, -6.094, 21.498], [18.108, -7.03, 21.498], [15.411, -4.847, 21.498], [6.999, -7.03, 24.256], [4.301, -4.847, 24.256], [3.778, -8.277, 24.256], [10.219, -5.782, 24.256], [7.522, -3.6, 24.256], [13.439, -4.535, 24.256], [12.916, -7.965, 24.256], [16.659, -3.288, 24.256], [16.136, -6.718, 24.256]]}, "work_of_adhesion_is_capped": "The calculated work to part is larger than the metal's own work of cohesion, so the work of adhesion is the latter. The work to part is the interface's, and a margin of under about 0.1 J/m² doesn't settle which would break first.", "run_times": ["search of a film's placings with PET-MAD (132 atoms): 76 s on 16 vCPUs (AMD EPYC).", "r²SCAN+rVV10 relaxation of a slab, 5 runs (36 to 132 atoms): 81 to 237 s each on 16 vCPUs (AMD EPYC, Intel Xeon)."]}